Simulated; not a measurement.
{"formula": "Rh6GaAl5", "space_group": "Cmmm", "property": "surface energy and work function", "of": {"face": "(0 0 1)", "termination": "half a plane of GaAl2, with 3 Rh at 1.49 Å beneath it as cut"}, "method": {"name": "r²SCAN on a slab", "program": "dft", "known_error": "In our r²SCAN tests, work functions were 0.2 eV too low on average and up to 0.7 (37 faces of 16 crystals), and five elements' mean surface energies within 21% of measurement; compounds' are untested."}, "notes": ["The surface stress is rough: in our test on one face of a metal, it went from 0.8 to 1.9 N/m with the mesh and the thickness.", "The cut leaves half of one plane on each side, and a face that ends in a whole plane can have very different values.", "The cut breaks 30.0 Rh–Al (2.57 to 2.59 Å), 18.7 Ga–Al (2.98 to 2.99 Å), 15.0 Al–Al (2.97 to 2.98 Å), 15.0 Rh–Ga (2.58 to 2.59 Å) and 11.2 Rh–Rh (2.98 to 2.99 Å) bonds per nm², for the two new faces together.", "The slab is bare and stoichiometric. A learned potential (PET-OMat) chose its cut and starting positions, from which r²SCAN relaxed it. A reconstruction may have been missed, and no other thickness was tried."], "structure": {"cell": {"a": 4.219, "b": 12.656, "c": 5.957}, "sites": [["Rh", "4k", 0, 0, 0.2506], ["Rh", "8n", 0, 0.3331, 0.2504], ["Ga", "2b", 0.5, 0, 0], ["Al", "2c", 0.5, 0, 0.5], ["Al", "4i", 0, 0.1676, 0], ["Al", "4j", 0, 0.1669, 0.5]], "relaxed_in": "r²SCAN", "starting_structure": "a calculated one from the Alexandria database", "slab": {"atoms": 48, "thickness_A": 11.9, "surface_cell": {"a": 4.22, "b": 12.66, "gamma": 90.0}}}, "values": {"surface_energy_J_per_m2": 2.26, "work_function_eV": 4.32, "tensile_surface_stress_averaged_over_directions_N_per_m": 2.4, "outer_atoms_move_out_from_slab_middle_A": {"Al": -0.24, "Ga": -0.19}}, "ground_state": {"method": "r²SCAN", "program": "dft", "energy_above_hull_meV_per_atom": 1, "magnetic_order": "none"}, "run_times": {"this_property": ["The learned potential PET-OMat, first guess at the structure, which DFT may not use (12 atoms): 11 s on 4 vCPUs (AMD EPYC).", "The learned potential PET-OMat, screening and relaxations of candidate slabs, 3 runs (at most 112 atoms): from 51 s (1 face) to 2.7 min (14 faces) on 16 vCPUs, summing to 4.7 min.", "r²SCAN relaxation in a fixed cell, 5 runs (cell with vacuum): from 38 s (24 atoms, 63 k-points, 4 steps) to 3.8 min (72 atoms, 25 k-points, 5 steps) on 16 vCPUs, summing to 9.6 min.", "r²SCAN single point, 9 runs: from 30 s (12 atoms, 1,430 k-points) to 12 min (72 atoms, 49 k-points, cell with vacuum) on 16 vCPUs, summing to 22 min.", "Together these used 9.7 vCPU-hours.", "These runs were for 5 cuts of its faces together."]}}